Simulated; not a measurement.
{"series": "Added H atoms in amorphous In–Zn oxide (In:Zn = 1:3)", "what_changes": "the site", "about": "These values are gathered from the members' own records, and the series may have further members that aren't given here. A pair of members is compared in the methods that have both. The methods disagree on it if two put it in opposite orders, each by more than any stated margin, and it's otherwise too close to tell if one is within that margin. Signs are counted likewise. A percentage is null where the mean size is within the margin. Agreement between methods doesn't show that they're right.", "quantities": [{"quantity": "the level (+1/−1) from the conduction edge, in eV", "methods_and_checks": ["Plane-wave PAW DFT, in periodic amorphous cells of about 72 metal atoms that a learned potential quenched and r²SCAN relaxed. r²SCAN found the structures, and the hybrids are single points there. DD-PBE0 has 1/ε∞ of exact exchange, and HISS is a double range-separated hybrid. \"HSE06, relaxed\" is no single point, but has each structure converged again in HSE06. At each charge DFT relaxed starting structures about the site, and for a full shell that stayed there a learned potential proposed more. The lowest form at the site was taken, which needn't be the lowest in the cell. Where hops were searched, it then settled, step by step, into any lower minimum that it reaches with its electrons kept, either over less than 0.2 eV or, if that minimum is no hop away, by a way no higher than its lowest hop. Values are for the settled form unless they say otherwise. H was searched throughout one sphere, of radius 3.5 Å about an O, so its forms lie at different places. At +1 it's a hydroxyl. At −1 it was searched as H⁻ on metal, and separately as a hydroxyl beside two electrons that metals trap within 4.2 Å of the H, and a level takes the lower of those in each method unless it says otherwise. That second search mostly began by drawing two metals together as the O between them made way. It had no learned potential, hops or settling, so how fast its form arises is unknown, and charge 0 wasn't started from it. A formation energy has the Fermi level at the conduction edge, counts O from ½O₂ and H from ½H₂ at rest, and has Kumagai and Oba's correction for a charge's images. A level (q/q′) is the Fermi level at which those charges tie. Levels are counted from the same method's conduction edge in the perfect cell, with its atoms at rest, so a negative one is in the gap and a positive one in the band. A site that has no such form, as one that traps nothing, has no value. From each method's conduction edge, 29 levels lay on average 0.57 eV higher in r²SCAN than in the RPA with G₀W₀'s edge, and 0.40 higher in HSE06 (19 and 14% of G₀W₀'s gap). DD-PBE0's and HISS's differed from the RPA's by 2 and 5% of it (root mean squares), though their gaps are 17% wider. In a larger sample r²SCAN's offset from the RPA was about 60% greater in Ga₂O₃ than in In-rich films, and HSE06's 35% (from seven and eight levels), so both probably understate a fall in levels with Ga. Shallow forms may ionise in a larger cell, and are commonest in films with little Ga. We found no measured thermodynamic level or formation energy of this defect in an amorphous film, so those and their trends with composition are unchecked. r²SCAN and HSE06 make H a shallow donor in crystalline ZnO, In₂O₃ and β-Ga₂O₃, as H or muonium is observed to be, while DD-PBE0 and HISS put its (+1/−1) level 0.3 eV under β-Ga₂O₃'s conduction edge. In dense amorphous InGaZnO₄ each method makes the lowest H⁺ stabler than the lowest H⁻ up to the conduction edge, in all eight cells, and in HSE06 no neutral atom was stable at any of 58 sites, as measured carriers and muons imply. A hydroxyl beside two trapped electrons, which was searched after that check, is stabler than the cell's lowest H⁺ at the edge in one of them in DD-PBE0 and HISS, and in none in r²SCAN or HSE06. With no bar set, H⁻'s filled level there (at the 50 or so sites where it stood out from the valence band) was on average 27% shallower in HSE06 than a measured state that grows with H but may be OH's, and 3 to 6% deeper in HISS and DD-PBE0. Five of hydrogen's harmonic wavenumbers in crystalline ZnO and In₂O₃ were 5.3% from measured ones in r²SCAN (root mean square, with the stretches' anharmonicity taken out), which just misses our bar of 5%. HSE06's gap of amorphous InGaZnO₄ is 21% under measured ones, and DD-PBE0's and HISS's are 8 to 9% over."], "members": [{"member": "cell 1, site 129", "r²SCAN": 1.36, "HSE06": 1.24, "DD-PBE0": 0.93, "HISS": 0.88, "HSE06, relaxed": 1.22}, {"member": "cell 1, site 89", "note": "Its trapped form is shallow in r²SCAN.", "r²SCAN": 1.1, "HSE06": 0.98, "DD-PBE0": 0.67, "HSE06, relaxed": 0.95}, {"member": "cell 1, site 91", "note": "Its trapped form is shallow in r²SCAN.", "r²SCAN": 0.71, "HSE06": 0.52, "DD-PBE0": 0.22, "HISS": 0.24, "HSE06, relaxed": 0.49}, {"member": "cell 1, site 94", "r²SCAN": 1.39, "HSE06": 1.19, "DD-PBE0": 0.88, "HISS": 0.82, "HSE06, relaxed": 1.16}, {"member": "cell 2, site 113", "r²SCAN": 1.14, "HSE06": 1.02, "DD-PBE0": 0.71, "HISS": 0.68, "HSE06, relaxed": 1.0}, {"member": "cell 2, site 122", "r²SCAN": 1.36, "HSE06": 1.24, "DD-PBE0": 0.93, "HISS": 0.91, "HSE06, relaxed": 1.2}, {"member": "cell 2, site 130", "note": "Its trapped form is shallow in r²SCAN.", "r²SCAN": 0.87, "HSE06": 0.67, "DD-PBE0": 0.36, "HISS": 0.34, "HSE06, relaxed": 0.63}, {"member": "cell 2, site 141", "note": "Its trapped form is shallow in r²SCAN.", "r²SCAN": 1.04, "HSE06": 0.88, "HISS": 0.63, "HSE06, relaxed": 0.84}, {"member": "cell 3, site 102", "note": "Its trapped form is shallow in r²SCAN.", "r²SCAN": 1.26, "HSE06": 1.18, "DD-PBE0": 0.91, "HISS": 0.95, "HSE06, relaxed": 1.14}, {"member": "cell 3, site 128", "r²SCAN": 1.42, "HSE06": 1.3, "DD-PBE0": 0.99, "HISS": 1.04, "HSE06, relaxed": 1.27}, {"member": "cell 3, site 134", "note": "Its trapped form is shallow in r²SCAN.", "r²SCAN": 1.1, "HSE06": 0.86, "HISS": 0.5, "HSE06, relaxed": 0.84}, {"member": "cell 3, site 77", "HSE06": 0.78, "DD-PBE0": 0.47, "HISS": 0.38, "HSE06, relaxed": 0.76}, {"member": "cell 4, site 100", "note": "Its trapped form is shallow in r²SCAN.", "r²SCAN": 1.22, "HSE06": 0.98, "DD-PBE0": 0.68, "HISS": 0.62, "HSE06, relaxed": 0.93}, {"member": "cell 4, site 120", "note": "Its trapped form is shallow in r²SCAN.", "r²SCAN": 1.23, "HSE06": 1.11, "DD-PBE0": 0.81, "HISS": 0.8, "HSE06, relaxed": 1.08}, {"member": "cell 4, site 144", "note": "Its trapped form is shallow in r²SCAN.", "r²SCAN": 1.16, "HSE06": 0.96, "DD-PBE0": 0.66, "HISS": 0.68, "HSE06, relaxed": 0.9}, {"member": "cell 4, site 77", "r²SCAN": 1.34, "HSE06": 1.18, "DD-PBE0": 0.87, "HISS": 0.85, "HSE06, relaxed": 1.15}, {"member": "cell 5, site 112", "note": "Its defect led to a lower form of the cell. Its trapped form is shallow in r²SCAN.", "r²SCAN": 0.72, "DD-PBE0": 0.23, "HISS": 0.27, "HSE06, relaxed": 0.51}, {"member": "cell 5, site 138", "note": "Its trapped form is shallow in r²SCAN.", "r²SCAN": 1.32, "HSE06": 1.15, "DD-PBE0": 0.84, "HISS": 0.91, "HSE06, relaxed": 1.12}, {"member": "cell 5, site 72", "r²SCAN": 1.16, "HSE06": 0.96, "DD-PBE0": 0.65, "HISS": 0.65, "HSE06, relaxed": 0.93}, {"member": "cell 5, site 93", "r²SCAN": 0.93, "HSE06": 0.81, "DD-PBE0": 0.5, "HSE06, relaxed": 0.79}, {"member": "cell 6, site 104", "note": "Its trapped form is shallow in r²SCAN.", "r²SCAN": 1.52, "HSE06": 1.3, "DD-PBE0": 1.01, "HISS": 0.99, "HSE06, relaxed": 1.24}, {"member": "cell 6, site 133", "note": "Its trapped form is shallow in r²SCAN.", "r²SCAN": 1.19, "HSE06": 1.03, "DD-PBE0": 0.72, "HISS": 0.76, "HSE06, relaxed": 1.01}, {"member": "cell 6, site 146", "r²SCAN": 1.0, "DD-PBE0": 0.52, "HISS": 0.49, "HSE06, relaxed": 0.81}, {"member": "cell 6, site 74", "note": "Its trapped form is shallow in r²SCAN.", "r²SCAN": 1.05, "HSE06": 0.92, "DD-PBE0": 0.62, "HISS": 0.62, "HSE06, relaxed": 0.89}, {"member": "cell 7, site 129", "note": "Its trapped form is shallow in r²SCAN.", "r²SCAN": 1.38, "HSE06": 1.26, "DD-PBE0": 0.95, "HISS": 1.05, "HSE06, relaxed": 1.22}, {"member": "cell 7, site 131", "note": "Its trapped form is shallow in r²SCAN.", "r²SCAN": 1.33, "HSE06": 1.25, "HISS": 1.08, "HSE06, relaxed": 1.19}, {"member": "cell 7, site 83", "note": "Its trapped form is shallow in r²SCAN.", "r²SCAN": 1.08, "HSE06": 0.84, "DD-PBE0": 0.54, "HISS": 0.48, "HSE06, relaxed": 0.81}, {"member": "cell 7, site 93", "r²SCAN": 1.24, "HSE06": 1.13, "DD-PBE0": 0.82, "HISS": 0.84, "HSE06, relaxed": 1.1}]}, {"quantity": "the level (+1/−1) from the conduction edge once each charge has made the most downhill of its lowest few hops, if any, in eV", "methods_and_checks": ["Plane-wave PAW DFT, in periodic amorphous cells of about 72 metal atoms that a learned potential quenched and r²SCAN relaxed. r²SCAN found the structures, and the hybrids are single points there. DD-PBE0 has 1/ε∞ of exact exchange, and HISS is a double range-separated hybrid. \"HSE06, relaxed\" is no single point, but has each structure converged again in HSE06. At each charge DFT relaxed starting structures about the site, and for a full shell that stayed there a learned potential proposed more. The lowest form at the site was taken, which needn't be the lowest in the cell. Where hops were searched, it then settled, step by step, into any lower minimum that it reaches with its electrons kept, either over less than 0.2 eV or, if that minimum is no hop away, by a way no higher than its lowest hop. Values are for the settled form unless they say otherwise. H was searched throughout one sphere, of radius 3.5 Å about an O, so its forms lie at different places. At +1 it's a hydroxyl. At −1 it was searched as H⁻ on metal, and separately as a hydroxyl beside two electrons that metals trap within 4.2 Å of the H, and a level takes the lower of those in each method unless it says otherwise. That second search mostly began by drawing two metals together as the O between them made way. It had no learned potential, hops or settling, so how fast its form arises is unknown, and charge 0 wasn't started from it. A formation energy has the Fermi level at the conduction edge, counts O from ½O₂ and H from ½H₂ at rest, and has Kumagai and Oba's correction for a charge's images. A level (q/q′) is the Fermi level at which those charges tie. Levels are counted from the same method's conduction edge in the perfect cell, with its atoms at rest, so a negative one is in the gap and a positive one in the band. A site that has no such form, as one that traps nothing, has no value. From each method's conduction edge, 29 levels lay on average 0.57 eV higher in r²SCAN than in the RPA with G₀W₀'s edge, and 0.40 higher in HSE06 (19 and 14% of G₀W₀'s gap). DD-PBE0's and HISS's differed from the RPA's by 2 and 5% of it (root mean squares), though their gaps are 17% wider. In a larger sample r²SCAN's offset from the RPA was about 60% greater in Ga₂O₃ than in In-rich films, and HSE06's 35% (from seven and eight levels), so both probably understate a fall in levels with Ga. Shallow forms may ionise in a larger cell, and are commonest in films with little Ga. We found no measured thermodynamic level or formation energy of this defect in an amorphous film, so those and their trends with composition are unchecked. r²SCAN and HSE06 make H a shallow donor in crystalline ZnO, In₂O₃ and β-Ga₂O₃, as H or muonium is observed to be, while DD-PBE0 and HISS put its (+1/−1) level 0.3 eV under β-Ga₂O₃'s conduction edge. In dense amorphous InGaZnO₄ each method makes the lowest H⁺ stabler than the lowest H⁻ up to the conduction edge, in all eight cells, and in HSE06 no neutral atom was stable at any of 58 sites, as measured carriers and muons imply. A hydroxyl beside two trapped electrons, which was searched after that check, is stabler than the cell's lowest H⁺ at the edge in one of them in DD-PBE0 and HISS, and in none in r²SCAN or HSE06. With no bar set, H⁻'s filled level there (at the 50 or so sites where it stood out from the valence band) was on average 27% shallower in HSE06 than a measured state that grows with H but may be OH's, and 3 to 6% deeper in HISS and DD-PBE0. Five of hydrogen's harmonic wavenumbers in crystalline ZnO and In₂O₃ were 5.3% from measured ones in r²SCAN (root mean square, with the stretches' anharmonicity taken out), which just misses our bar of 5%. HSE06's gap of amorphous InGaZnO₄ is 21% under measured ones, and DD-PBE0's and HISS's are 8 to 9% over."], "members": [{"member": "cell 1, site 129", "r²SCAN": 1.36, "HSE06": 1.24, "DD-PBE0": 0.93, "HISS": 0.88, "HSE06, relaxed": 1.22}, {"member": "cell 1, site 89", "note": "Its trapped form is shallow in r²SCAN.", "r²SCAN": 1.1, "HSE06": 0.98, "DD-PBE0": 0.67, "HSE06, relaxed": 0.95}, {"member": "cell 1, site 91", "note": "Its trapped form is shallow in r²SCAN.", "r²SCAN": 0.71, "HSE06": 0.52, "DD-PBE0": 0.22, "HISS": 0.24, "HSE06, relaxed": 0.49}, {"member": "cell 1, site 94", "r²SCAN": 1.39, "HSE06": 1.19, "DD-PBE0": 0.88, "HISS": 0.82, "HSE06, relaxed": 1.16}, {"member": "cell 2, site 113", "r²SCAN": 1.14, "HSE06": 1.02, "DD-PBE0": 0.71, "HISS": 0.68, "HSE06, relaxed": 1.0}, {"member": "cell 2, site 122", "r²SCAN": 1.3, "HSE06": 1.14, "HISS": 0.78, "HSE06, relaxed": 1.11}, {"member": "cell 2, site 130", "note": "Its trapped form is shallow in r²SCAN.", "r²SCAN": 0.87, "HSE06": 0.67, "DD-PBE0": 0.36, "HISS": 0.34, "HSE06, relaxed": 0.63}, {"member": "cell 2, site 141", "note": "Its trapped form is shallow in r²SCAN.", "r²SCAN": 1.04, "HSE06": 0.88, "HISS": 0.63, "HSE06, relaxed": 0.84}, {"member": "cell 3, site 102", "note": "Its trapped form is shallow in r²SCAN.", "r²SCAN": 1.26, "HSE06": 1.18, "DD-PBE0": 0.91, "HISS": 0.95, "HSE06, relaxed": 1.14}, {"member": "cell 3, site 128", "r²SCAN": 1.19, "HSE06": 1.1, "DD-PBE0": 0.79, "HISS": 0.88, "HSE06, relaxed": 1.08}, {"member": "cell 3, site 134", "note": "Its trapped form is shallow in r²SCAN.", "r²SCAN": 1.1, "HSE06": 0.86, "HISS": 0.5, "HSE06, relaxed": 0.84}, {"member": "cell 3, site 77", "r²SCAN": 1.01, "HSE06": 0.88, "DD-PBE0": 0.57, "HISS": 0.56, "HSE06, relaxed": 0.85}, {"member": "cell 4, site 100", "note": "Its trapped form is shallow in r²SCAN.", "r²SCAN": 1.21, "HSE06": 0.98, "DD-PBE0": 0.68, "HISS": 0.62, "HSE06, relaxed": 0.93}, {"member": "cell 4, site 120", "note": "Its trapped form is shallow in r²SCAN.", "r²SCAN": 1.23, "HSE06": 1.11, "DD-PBE0": 0.81, "HISS": 0.8, "HSE06, relaxed": 1.08}, {"member": "cell 4, site 144", "note": "Its trapped form is shallow in r²SCAN.", "r²SCAN": 1.16, "HSE06": 0.96, "DD-PBE0": 0.66, "HISS": 0.68, "HSE06, relaxed": 0.9}, {"member": "cell 4, site 77", "r²SCAN": 1.31, "HSE06": 1.12, "DD-PBE0": 0.81, "HISS": 0.76, "HSE06, relaxed": 1.09}, {"member": "cell 5, site 112", "note": "Its defect led to a lower form of the cell. Its trapped form is shallow in r²SCAN.", "r²SCAN": 0.75, "HSE06": 0.54, "DD-PBE0": 0.24, "HISS": 0.28}, {"member": "cell 5, site 138", "note": "Its trapped form is shallow in r²SCAN.", "r²SCAN": 1.32, "HSE06": 1.15, "DD-PBE0": 0.84, "HISS": 0.91, "HSE06, relaxed": 1.12}, {"member": "cell 5, site 72", "r²SCAN": 1.16, "HSE06": 0.96, "DD-PBE0": 0.65, "HISS": 0.65, "HSE06, relaxed": 0.93}, {"member": "cell 5, site 93", "r²SCAN": 0.61, "HSE06": 0.45, "DD-PBE0": 0.15, "HISS": 0.2, "HSE06, relaxed": 0.41}, {"member": "cell 6, site 104", "note": "Its trapped form is shallow in r²SCAN.", "r²SCAN": 1.46, "HSE06": 1.24, "DD-PBE0": 0.94, "HISS": 1.01, "HSE06, relaxed": 1.2}, {"member": "cell 6, site 133", "note": "Its trapped form is shallow in r²SCAN.", "r²SCAN": 1.27, "HSE06": 1.13, "DD-PBE0": 0.82, "HISS": 0.87, "HSE06, relaxed": 1.11}, {"member": "cell 6, site 146", "r²SCAN": 1.0, "DD-PBE0": 0.52, "HISS": 0.49, "HSE06, relaxed": 0.81}, {"member": "cell 6, site 74", "note": "Its trapped form is shallow in r²SCAN.", "r²SCAN": 1.05, "HSE06": 0.92, "DD-PBE0": 0.62, "HISS": 0.62, "HSE06, relaxed": 0.89}, {"member": "cell 7, site 129", "note": "Its trapped form is shallow in r²SCAN.", "r²SCAN": 1.26, "HSE06": 1.09, "DD-PBE0": 0.78, "HISS": 0.77, "HSE06, relaxed": 1.06}, {"member": "cell 7, site 131", "note": "Its trapped form is shallow in r²SCAN.", "r²SCAN": 1.33, "HSE06": 1.25, "HISS": 1.08, "HSE06, relaxed": 1.19}, {"member": "cell 7, site 83", "note": "Its trapped form is shallow in r²SCAN.", "r²SCAN": 1.06, "HSE06": 0.84, "DD-PBE0": 0.54, "HISS": 0.52, "HSE06, relaxed": 0.81}, {"member": "cell 7, site 93", "r²SCAN": 1.24, "HSE06": 1.13, "DD-PBE0": 0.82, "HISS": 0.84, "HSE06, relaxed": 1.1}]}, {"quantity": "the formation energy at charge +1, in eV", "methods_and_checks": ["Plane-wave PAW DFT, in periodic amorphous cells of about 72 metal atoms that a learned potential quenched and r²SCAN relaxed. r²SCAN found the structures, and the hybrids are single points there. DD-PBE0 has 1/ε∞ of exact exchange, and HISS is a double range-separated hybrid. \"HSE06, relaxed\" is no single point, but has each structure converged again in HSE06. At each charge DFT relaxed starting structures about the site, and for a full shell that stayed there a learned potential proposed more. The lowest form at the site was taken, which needn't be the lowest in the cell. Where hops were searched, it then settled, step by step, into any lower minimum that it reaches with its electrons kept, either over less than 0.2 eV or, if that minimum is no hop away, by a way no higher than its lowest hop. Values are for the settled form unless they say otherwise. H was searched throughout one sphere, of radius 3.5 Å about an O, so its forms lie at different places. At +1 it's a hydroxyl. At −1 it was searched as H⁻ on metal, and separately as a hydroxyl beside two electrons that metals trap within 4.2 Å of the H, and a level takes the lower of those in each method unless it says otherwise. That second search mostly began by drawing two metals together as the O between them made way. It had no learned potential, hops or settling, so how fast its form arises is unknown, and charge 0 wasn't started from it. A formation energy has the Fermi level at the conduction edge, counts O from ½O₂ and H from ½H₂ at rest, and has Kumagai and Oba's correction for a charge's images. A level (q/q′) is the Fermi level at which those charges tie. Levels are counted from the same method's conduction edge in the perfect cell, with its atoms at rest, so a negative one is in the gap and a positive one in the band. A site that has no such form, as one that traps nothing, has no value. From each method's conduction edge, 29 levels lay on average 0.57 eV higher in r²SCAN than in the RPA with G₀W₀'s edge, and 0.40 higher in HSE06 (19 and 14% of G₀W₀'s gap). DD-PBE0's and HISS's differed from the RPA's by 2 and 5% of it (root mean squares), though their gaps are 17% wider. In a larger sample r²SCAN's offset from the RPA was about 60% greater in Ga₂O₃ than in In-rich films, and HSE06's 35% (from seven and eight levels), so both probably understate a fall in levels with Ga. Shallow forms may ionise in a larger cell, and are commonest in films with little Ga. We found no measured thermodynamic level or formation energy of this defect in an amorphous film, so those and their trends with composition are unchecked. r²SCAN and HSE06 make H a shallow donor in crystalline ZnO, In₂O₃ and β-Ga₂O₃, as H or muonium is observed to be, while DD-PBE0 and HISS put its (+1/−1) level 0.3 eV under β-Ga₂O₃'s conduction edge. In dense amorphous InGaZnO₄ each method makes the lowest H⁺ stabler than the lowest H⁻ up to the conduction edge, in all eight cells, and in HSE06 no neutral atom was stable at any of 58 sites, as measured carriers and muons imply. A hydroxyl beside two trapped electrons, which was searched after that check, is stabler than the cell's lowest H⁺ at the edge in one of them in DD-PBE0 and HISS, and in none in r²SCAN or HSE06. With no bar set, H⁻'s filled level there (at the 50 or so sites where it stood out from the valence band) was on average 27% shallower in HSE06 than a measured state that grows with H but may be OH's, and 3 to 6% deeper in HISS and DD-PBE0. Five of hydrogen's harmonic wavenumbers in crystalline ZnO and In₂O₃ were 5.3% from measured ones in r²SCAN (root mean square, with the stretches' anharmonicity taken out), which just misses our bar of 5%. HSE06's gap of amorphous InGaZnO₄ is 21% under measured ones, and DD-PBE0's and HISS's are 8 to 9% over."], "members": [{"member": "cell 1, site 129", "note": "Its own metals are Zn3.", "r²SCAN": -0.95, "HSE06": -0.8, "DD-PBE0": -0.49, "HISS": -0.47, "HSE06, relaxed": -0.77}, {"member": "cell 1, site 89", "note": "Its own metals are Zn3.", "r²SCAN": -1.07, "HSE06": -0.88, "DD-PBE0": -0.57, "HISS": -0.51, "HSE06, relaxed": -0.85}, {"member": "cell 1, site 91", "note": "Its own metals are InZn.", "r²SCAN": -1.29, "HSE06": -1.12, "DD-PBE0": -0.81, "HISS": -0.8, "HSE06, relaxed": -1.08}, {"member": "cell 1, site 94", "note": "Its own metals are In2Zn.", "r²SCAN": -1.27, "HSE06": -0.99, "DD-PBE0": -0.68, "HISS": -0.56, "HSE06, relaxed": -0.95}, {"member": "cell 2, site 113", "note": "Its own metals are InZn2.", "r²SCAN": -0.91, "HSE06": -0.78, "DD-PBE0": -0.47, "HISS": -0.43, "HSE06, relaxed": -0.76}, {"member": "cell 2, site 122", "note": "Its own metals are Zn3.", "r²SCAN": -0.99, "HSE06, relaxed": -0.81}, {"member": "cell 2, site 130", "note": "Its own metals are InZn2.", "HSE06, relaxed": -0.8}, {"member": "cell 2, site 141", "note": "Its own metals are Zn3.", "r²SCAN": -1.13, "DD-PBE0": -0.66, "HISS": -0.65, "HSE06, relaxed": -0.94}, {"member": "cell 3, site 102", "note": "Its own metals are Zn3.", "r²SCAN": -1.09, "HSE06": -0.91, "DD-PBE0": -0.61, "HISS": -0.63, "HSE06, relaxed": -0.9}, {"member": "cell 3, site 128", "note": "Its own metals are Zn3.", "r²SCAN": -1.32, "HSE06": -1.26, "DD-PBE0": -0.95, "HISS": -1.13, "HSE06, relaxed": -1.23}, {"member": "cell 3, site 134", "note": "Its own metals are Zn3.", "r²SCAN": -1.09, "HSE06": -0.91, "DD-PBE0": -0.61, "HISS": -0.62, "HSE06, relaxed": -0.9}, {"member": "cell 3, site 77", "note": "Its own metals are In2Zn.", "r²SCAN": -0.77, "HSE06": -0.5, "DD-PBE0": -0.19, "HISS": -0.06, "HSE06, relaxed": -0.47}, {"member": "cell 4, site 100", "note": "Its own metals are InZn2.", "r²SCAN": -1.06, "HSE06": -0.84, "HISS": -0.45, "HSE06, relaxed": -0.81}, {"member": "cell 4, site 120", "note": "Its own metals are Zn3.", "r²SCAN": -1.09, "HSE06": -0.93, "DD-PBE0": -0.63, "HISS": -0.65, "HSE06, relaxed": -0.9}, {"member": "cell 4, site 144", "note": "Its own metals are Zn3.", "r²SCAN": -0.94, "HSE06": -0.79, "DD-PBE0": -0.49, "HISS": -0.56, "HSE06, relaxed": -0.77}, {"member": "cell 4, site 77", "note": "Its own metals are Zn3.", "r²SCAN": -1.11, "HSE06": -0.93, "DD-PBE0": -0.62, "HISS": -0.6, "HSE06, relaxed": -0.9}, {"member": "cell 5, site 112", "note": "Its own metals are In2Zn. Its defect led to a lower form of the cell.", "r²SCAN": -0.74, "DD-PBE0": -0.24, "HISS": -0.25, "HSE06, relaxed": -0.52}, {"member": "cell 5, site 138", "note": "Its own metals are In2Zn.", "r²SCAN": -1.32, "HSE06": -1.1, "DD-PBE0": -0.79, "HISS": -0.79, "HSE06, relaxed": -1.09}, {"member": "cell 5, site 72", "note": "Its own metals are In2Zn.", "r²SCAN": -1.07, "HSE06": -0.86, "HSE06, relaxed": -0.84}, {"member": "cell 5, site 93", "note": "Its own metals are In2Zn.", "r²SCAN": -0.69, "DD-PBE0": -0.23, "HISS": -0.26, "HSE06, relaxed": -0.51}, {"member": "cell 6, site 104", "note": "Its own metals are InZn.", "r²SCAN": -1.7, "HSE06": -1.46, "DD-PBE0": -1.16, "HISS": -1.1, "HSE06, relaxed": -1.43}, {"member": "cell 6, site 133", "note": "Its own metals are InZn2.", "r²SCAN": -1.35, "HSE06": -1.12, "DD-PBE0": -0.82, "HISS": -0.79, "HSE06, relaxed": -1.1}, {"member": "cell 6, site 146", "note": "Its own metals are InZn2.", "r²SCAN": -0.92, "HSE06": -0.7, "DD-PBE0": -0.4, "HISS": -0.37, "HSE06, relaxed": -0.68}, {"member": "cell 6, site 74", "note": "Its own metals are InZn2.", "r²SCAN": -0.84, "HSE06": -0.66, "DD-PBE0": -0.35, "HISS": -0.35, "HSE06, relaxed": -0.65}, {"member": "cell 7, site 129", "note": "Its own metals are Zn3.", "r²SCAN": -0.92, "HSE06": -0.76, "DD-PBE0": -0.46, "HSE06, relaxed": -0.73}, {"member": "cell 7, site 131", "note": "Its own metals are Zn3.", "r²SCAN": -1.34, "HSE06": -1.27, "HISS": -1.17, "HSE06, relaxed": -1.24}, {"member": "cell 7, site 83", "note": "Its own metals are InZn2.", "HSE06": -0.62, "DD-PBE0": -0.32, "HISS": -0.32}, {"member": "cell 7, site 93", "note": "Its own metals are InZn2.", "r²SCAN": -1.08, "HSE06": -0.95, "DD-PBE0": -0.65, "HISS": -0.73, "HSE06, relaxed": -0.92}]}, {"quantity": "the formation energy at charge −1, in eV", "methods_and_checks": ["Plane-wave PAW DFT, in periodic amorphous cells of about 72 metal atoms that a learned potential quenched and r²SCAN relaxed. r²SCAN found the structures, and the hybrids are single points there. DD-PBE0 has 1/ε∞ of exact exchange, and HISS is a double range-separated hybrid. \"HSE06, relaxed\" is no single point, but has each structure converged again in HSE06. At each charge DFT relaxed starting structures about the site, and for a full shell that stayed there a learned potential proposed more. The lowest form at the site was taken, which needn't be the lowest in the cell. Where hops were searched, it then settled, step by step, into any lower minimum that it reaches with its electrons kept, either over less than 0.2 eV or, if that minimum is no hop away, by a way no higher than its lowest hop. Values are for the settled form unless they say otherwise. H was searched throughout one sphere, of radius 3.5 Å about an O, so its forms lie at different places. At +1 it's a hydroxyl. At −1 it was searched as H⁻ on metal, and separately as a hydroxyl beside two electrons that metals trap within 4.2 Å of the H, and a level takes the lower of those in each method unless it says otherwise. That second search mostly began by drawing two metals together as the O between them made way. It had no learned potential, hops or settling, so how fast its form arises is unknown, and charge 0 wasn't started from it. A formation energy has the Fermi level at the conduction edge, counts O from ½O₂ and H from ½H₂ at rest, and has Kumagai and Oba's correction for a charge's images. A level (q/q′) is the Fermi level at which those charges tie. Levels are counted from the same method's conduction edge in the perfect cell, with its atoms at rest, so a negative one is in the gap and a positive one in the band. A site that has no such form, as one that traps nothing, has no value. From each method's conduction edge, 29 levels lay on average 0.57 eV higher in r²SCAN than in the RPA with G₀W₀'s edge, and 0.40 higher in HSE06 (19 and 14% of G₀W₀'s gap). DD-PBE0's and HISS's differed from the RPA's by 2 and 5% of it (root mean squares), though their gaps are 17% wider. In a larger sample r²SCAN's offset from the RPA was about 60% greater in Ga₂O₃ than in In-rich films, and HSE06's 35% (from seven and eight levels), so both probably understate a fall in levels with Ga. Shallow forms may ionise in a larger cell, and are commonest in films with little Ga. We found no measured thermodynamic level or formation energy of this defect in an amorphous film, so those and their trends with composition are unchecked. r²SCAN and HSE06 make H a shallow donor in crystalline ZnO, In₂O₃ and β-Ga₂O₃, as H or muonium is observed to be, while DD-PBE0 and HISS put its (+1/−1) level 0.3 eV under β-Ga₂O₃'s conduction edge. In dense amorphous InGaZnO₄ each method makes the lowest H⁺ stabler than the lowest H⁻ up to the conduction edge, in all eight cells, and in HSE06 no neutral atom was stable at any of 58 sites, as measured carriers and muons imply. A hydroxyl beside two trapped electrons, which was searched after that check, is stabler than the cell's lowest H⁺ at the edge in one of them in DD-PBE0 and HISS, and in none in r²SCAN or HSE06. With no bar set, H⁻'s filled level there (at the 50 or so sites where it stood out from the valence band) was on average 27% shallower in HSE06 than a measured state that grows with H but may be OH's, and 3 to 6% deeper in HISS and DD-PBE0. Five of hydrogen's harmonic wavenumbers in crystalline ZnO and In₂O₃ were 5.3% from measured ones in r²SCAN (root mean square, with the stretches' anharmonicity taken out), which just misses our bar of 5%. HSE06's gap of amorphous InGaZnO₄ is 21% under measured ones, and DD-PBE0's and HISS's are 8 to 9% over."], "members": [{"member": "cell 1, site 129", "r²SCAN": 1.77, "HSE06": 1.69, "DD-PBE0": 1.37, "HISS": 1.29, "HSE06, relaxed": 1.67}, {"member": "cell 1, site 89", "note": "Its trapped form is shallow in r²SCAN.", "r²SCAN": 1.13, "HSE06": 1.08, "DD-PBE0": 0.76, "HISS": 0.67, "HSE06, relaxed": 1.05}, {"member": "cell 1, site 91", "note": "Its trapped form is shallow in r²SCAN.", "r²SCAN": 0.13, "HSE06": -0.08, "DD-PBE0": -0.37, "HISS": -0.32, "HSE06, relaxed": -0.11}, {"member": "cell 1, site 94", "r²SCAN": 1.51, "HSE06": 1.39, "DD-PBE0": 1.07, "HISS": 1.09, "HSE06, relaxed": 1.36}, {"member": "cell 2, site 113", "r²SCAN": 1.37, "HSE06": 1.27, "DD-PBE0": 0.95, "HISS": 0.92, "HSE06, relaxed": 1.24}, {"member": "cell 2, site 122", "r²SCAN": 1.74, "HSE06": 1.64, "DD-PBE0": 1.32, "HISS": 1.29, "HSE06, relaxed": 1.59}, {"member": "cell 2, site 130", "note": "Its trapped form is shallow in r²SCAN.", "r²SCAN": 0.76, "HSE06": 0.5, "DD-PBE0": 0.19, "HISS": 0.08, "HSE06, relaxed": 0.47}, {"member": "cell 2, site 141", "note": "Its trapped form is shallow in r²SCAN.", "r²SCAN": 0.95, "HSE06": 0.8, "DD-PBE0": 0.51, "HISS": 0.6, "HSE06, relaxed": 0.75}, {"member": "cell 3, site 102", "note": "Its trapped form is shallow in r²SCAN.", "r²SCAN": 1.43, "HSE06": 1.45, "DD-PBE0": 1.2, "HISS": 1.28, "HSE06, relaxed": 1.39}, {"member": "cell 3, site 128", "r²SCAN": 1.52, "HSE06": 1.34, "DD-PBE0": 1.02, "HISS": 0.94, "HSE06, relaxed": 1.31}, {"member": "cell 3, site 134", "note": "Its trapped form is shallow in r²SCAN.", "r²SCAN": 1.1, "HSE06": 0.81, "DD-PBE0": 0.49, "HISS": 0.38, "HSE06, relaxed": 0.78}, {"member": "cell 3, site 77", "r²SCAN": 1.18, "HSE06": 1.07, "DD-PBE0": 0.75, "HISS": 0.69, "HSE06, relaxed": 1.04}, {"member": "cell 4, site 100", "note": "Its trapped form is shallow in r²SCAN.", "r²SCAN": 1.38, "HSE06": 1.12, "HISS": 0.78, "HSE06, relaxed": 1.04}, {"member": "cell 4, site 120", "note": "Its trapped form is shallow in r²SCAN.", "r²SCAN": 1.38, "HSE06": 1.3, "DD-PBE0": 0.99, "HISS": 0.95, "HSE06, relaxed": 1.25}, {"member": "cell 4, site 144", "note": "Its trapped form is shallow in r²SCAN.", "r²SCAN": 1.38, "HSE06": 1.13, "HISS": 0.8, "HSE06, relaxed": 1.04}, {"member": "cell 4, site 77", "r²SCAN": 1.57, "HSE06": 1.44, "DD-PBE0": 1.12, "HISS": 1.1, "HSE06, relaxed": 1.41}, {"member": "cell 5, site 112", "note": "Its defect led to a lower form of the cell. Its trapped form is shallow in r²SCAN.", "r²SCAN": 0.69, "HSE06": 0.52, "DD-PBE0": 0.21, "HISS": 0.29, "HSE06, relaxed": 0.49}, {"member": "cell 5, site 138", "note": "Its trapped form is shallow in r²SCAN.", "r²SCAN": 1.33, "HSE06": 1.19, "DD-PBE0": 0.89, "HISS": 1.04, "HSE06, relaxed": 1.16}, {"member": "cell 5, site 72", "r²SCAN": 1.25, "HSE06": 1.05, "DD-PBE0": 0.74, "HISS": 0.74, "HSE06, relaxed": 1.03}, {"member": "cell 5, site 93", "r²SCAN": 1.18, "HSE06": 1.09, "DD-PBE0": 0.77, "HISS": 0.84, "HSE06, relaxed": 1.06}, {"member": "cell 6, site 104", "note": "Its trapped form is shallow in r²SCAN.", "r²SCAN": 1.34, "HSE06": 1.13, "DD-PBE0": 0.85, "HISS": 0.88, "HSE06, relaxed": 1.06}, {"member": "cell 6, site 133", "note": "Its trapped form is shallow in r²SCAN.", "r²SCAN": 1.03, "HSE06": 0.94, "DD-PBE0": 0.62, "HISS": 0.74, "HSE06, relaxed": 0.91}, {"member": "cell 6, site 146", "r²SCAN": 1.09, "HSE06": 0.96, "DD-PBE0": 0.64, "HISS": 0.61, "HSE06, relaxed": 0.93}, {"member": "cell 6, site 74", "note": "Its trapped form is shallow in r²SCAN.", "r²SCAN": 1.26, "HSE06": 1.18, "DD-PBE0": 0.89, "HISS": 0.88, "HSE06, relaxed": 1.13}, {"member": "cell 7, site 129", "note": "Its trapped form is shallow in r²SCAN.", "r²SCAN": 1.85, "HSE06": 1.75, "DD-PBE0": 1.44, "HISS": 1.55, "HSE06, relaxed": 1.71}, {"member": "cell 7, site 131", "note": "Its trapped form is shallow in r²SCAN.", "r²SCAN": 1.32, "HSE06": 1.23, "HISS": 0.99, "HSE06, relaxed": 1.14}, {"member": "cell 7, site 83", "note": "Its trapped form is shallow in r²SCAN.", "r²SCAN": 1.33, "HSE06": 1.06, "DD-PBE0": 0.75, "HISS": 0.64, "HSE06, relaxed": 1.03}, {"member": "cell 7, site 93", "r²SCAN": 1.4, "HSE06": 1.3, "DD-PBE0": 0.98, "HISS": 0.94, "HSE06, relaxed": 1.27}]}, {"quantity": "the level (+1/−1) from the conduction edge with H⁻ alone at −1, in eV", "methods_and_checks": ["Plane-wave PAW DFT, in periodic amorphous cells of about 72 metal atoms that a learned potential quenched and r²SCAN relaxed. r²SCAN found the structures, and the hybrids are single points there. DD-PBE0 has 1/ε∞ of exact exchange, and HISS is a double range-separated hybrid. \"HSE06, relaxed\" is no single point, but has each structure converged again in HSE06. At each charge DFT relaxed starting structures about the site, and for a full shell that stayed there a learned potential proposed more. The lowest form at the site was taken, which needn't be the lowest in the cell. Where hops were searched, it then settled, step by step, into any lower minimum that it reaches with its electrons kept, either over less than 0.2 eV or, if that minimum is no hop away, by a way no higher than its lowest hop. Values are for the settled form unless they say otherwise. H was searched throughout one sphere, of radius 3.5 Å about an O, so its forms lie at different places. At +1 it's a hydroxyl. At −1 it was searched as H⁻ on metal, and separately as a hydroxyl beside two electrons that metals trap within 4.2 Å of the H, and a level takes the lower of those in each method unless it says otherwise. That second search mostly began by drawing two metals together as the O between them made way. It had no learned potential, hops or settling, so how fast its form arises is unknown, and charge 0 wasn't started from it. A formation energy has the Fermi level at the conduction edge, counts O from ½O₂ and H from ½H₂ at rest, and has Kumagai and Oba's correction for a charge's images. A level (q/q′) is the Fermi level at which those charges tie. Levels are counted from the same method's conduction edge in the perfect cell, with its atoms at rest, so a negative one is in the gap and a positive one in the band. A site that has no such form, as one that traps nothing, has no value. From each method's conduction edge, 29 levels lay on average 0.57 eV higher in r²SCAN than in the RPA with G₀W₀'s edge, and 0.40 higher in HSE06 (19 and 14% of G₀W₀'s gap). DD-PBE0's and HISS's differed from the RPA's by 2 and 5% of it (root mean squares), though their gaps are 17% wider. In a larger sample r²SCAN's offset from the RPA was about 60% greater in Ga₂O₃ than in In-rich films, and HSE06's 35% (from seven and eight levels), so both probably understate a fall in levels with Ga. Shallow forms may ionise in a larger cell, and are commonest in films with little Ga. We found no measured thermodynamic level or formation energy of this defect in an amorphous film, so those and their trends with composition are unchecked. r²SCAN and HSE06 make H a shallow donor in crystalline ZnO, In₂O₃ and β-Ga₂O₃, as H or muonium is observed to be, while DD-PBE0 and HISS put its (+1/−1) level 0.3 eV under β-Ga₂O₃'s conduction edge. In dense amorphous InGaZnO₄ each method makes the lowest H⁺ stabler than the lowest H⁻ up to the conduction edge, in all eight cells, and in HSE06 no neutral atom was stable at any of 58 sites, as measured carriers and muons imply. A hydroxyl beside two trapped electrons, which was searched after that check, is stabler than the cell's lowest H⁺ at the edge in one of them in DD-PBE0 and HISS, and in none in r²SCAN or HSE06. With no bar set, H⁻'s filled level there (at the 50 or so sites where it stood out from the valence band) was on average 27% shallower in HSE06 than a measured state that grows with H but may be OH's, and 3 to 6% deeper in HISS and DD-PBE0. Five of hydrogen's harmonic wavenumbers in crystalline ZnO and In₂O₃ were 5.3% from measured ones in r²SCAN (root mean square, with the stretches' anharmonicity taken out), which just misses our bar of 5%. HSE06's gap of amorphous InGaZnO₄ is 21% under measured ones, and DD-PBE0's and HISS's are 8 to 9% over."], "members": [{"member": "cell 1, site 129", "r²SCAN": 1.36, "HSE06": 1.24, "DD-PBE0": 0.93, "HISS": 0.88, "HSE06, relaxed": 1.22}, {"member": "cell 1, site 89", "r²SCAN": 1.15, "HSE06": 0.98, "DD-PBE0": 0.67, "HSE06, relaxed": 0.95}, {"member": "cell 1, site 91", "r²SCAN": 1.48, "HSE06": 1.36, "DD-PBE0": 1.05, "HISS": 1.07, "HSE06, relaxed": 1.33}, {"member": "cell 1, site 94", "r²SCAN": 1.46, "HSE06": 1.25, "DD-PBE0": 0.94, "HISS": 0.82, "HSE06, relaxed": 1.22}, {"member": "cell 2, site 113", "r²SCAN": 1.14, "HSE06": 1.02, "DD-PBE0": 0.71, "HISS": 0.68, "HSE06, relaxed": 1.0}, {"member": "cell 2, site 122", "r²SCAN": 1.36, "HSE06": 1.24, "DD-PBE0": 0.93, "HISS": 0.91, "HSE06, relaxed": 1.2}, {"member": "cell 2, site 130", "r²SCAN": 1.08, "HSE06": 0.94, "DD-PBE0": 0.62, "HISS": 0.57, "HSE06, relaxed": 0.91}, {"member": "cell 2, site 141", "r²SCAN": 1.3, "HSE06": 1.11, "DD-PBE0": 0.79, "HISS": 0.64, "HSE06, relaxed": 1.08}, {"member": "cell 3, site 102", "r²SCAN": 1.38, "HSE06": 1.23, "DD-PBE0": 0.92, "HISS": 0.95, "HSE06, relaxed": 1.21}, {"member": "cell 3, site 128", "r²SCAN": 1.42, "HSE06": 1.3, "DD-PBE0": 0.99, "HISS": 1.04, "HSE06, relaxed": 1.27}, {"member": "cell 3, site 134", "r²SCAN": 1.2, "HSE06": 1.0, "DD-PBE0": 0.69, "HISS": 0.63, "HSE06, relaxed": 0.98}, {"member": "cell 3, site 77", "HSE06": 0.78, "DD-PBE0": 0.47, "HISS": 0.38, "HSE06, relaxed": 0.76}, {"member": "cell 4, site 100", "r²SCAN": 1.32, "HSE06": 1.15, "HISS": 0.72, "HSE06, relaxed": 1.12}, {"member": "cell 4, site 120", "r²SCAN": 1.29, "HSE06": 1.12, "DD-PBE0": 0.81, "HISS": 0.8, "HSE06, relaxed": 1.1}, {"member": "cell 4, site 144", "r²SCAN": 1.26, "HSE06": 1.1, "DD-PBE0": 0.79, "HISS": 0.75, "HSE06, relaxed": 1.08}, {"member": "cell 4, site 77", "r²SCAN": 1.34, "HSE06": 1.18, "DD-PBE0": 0.87, "HISS": 0.85, "HSE06, relaxed": 1.15}, {"member": "cell 5, site 112", "note": "Its defect led to a lower form of the cell.", "r²SCAN": 1.18, "HSE06": 1.0, "DD-PBE0": 0.68, "HISS": 0.61}, {"member": "cell 5, site 138", "note": "Its trapped form is shallow in r²SCAN.", "r²SCAN": 1.57, "HSE06": 1.4, "DD-PBE0": 1.09, "HISS": 1.08, "HSE06, relaxed": 1.38}, {"member": "cell 5, site 72", "r²SCAN": 1.16, "HSE06": 1.07, "DD-PBE0": 0.75, "HISS": 0.76, "HSE06, relaxed": 1.04}, {"member": "cell 5, site 93", "r²SCAN": 1.05, "HSE06": 0.91, "DD-PBE0": 0.6, "HSE06, relaxed": 0.87}, {"member": "cell 6, site 104", "r²SCAN": 1.55, "HSE06": 1.35, "DD-PBE0": 1.04, "HISS": 0.99, "HSE06, relaxed": 1.32}, {"member": "cell 6, site 133", "r²SCAN": 1.36, "HSE06": 1.16, "DD-PBE0": 0.85, "HISS": 0.8, "HSE06, relaxed": 1.14}, {"member": "cell 6, site 146", "r²SCAN": 1.0, "DD-PBE0": 0.52, "HISS": 0.49, "HSE06, relaxed": 0.81}, {"member": "cell 6, site 74", "r²SCAN": 1.1, "HSE06": 0.98, "DD-PBE0": 0.66, "HISS": 0.62, "HSE06, relaxed": 0.95}, {"member": "cell 7, site 129", "r²SCAN": 1.45, "HSE06": 1.31, "DD-PBE0": 1.0, "HISS": 1.05, "HSE06, relaxed": 1.27}, {"member": "cell 7, site 131", "r²SCAN": 1.48, "HSE06": 1.35, "DD-PBE0": 1.04, "HISS": 1.08, "HSE06, relaxed": 1.32}, {"member": "cell 7, site 83", "r²SCAN": 1.13, "HSE06": 0.91, "DD-PBE0": 0.6, "HISS": 0.48}, {"member": "cell 7, site 93", "r²SCAN": 1.24, "HSE06": 1.13, "DD-PBE0": 0.82, "HISS": 0.84, "HSE06, relaxed": 1.1}]}, {"quantity": "the formation energy at charge −1 with H⁻ alone, in eV", "methods_and_checks": ["Plane-wave PAW DFT, in periodic amorphous cells of about 72 metal atoms that a learned potential quenched and r²SCAN relaxed. r²SCAN found the structures, and the hybrids are single points there. DD-PBE0 has 1/ε∞ of exact exchange, and HISS is a double range-separated hybrid. \"HSE06, relaxed\" is no single point, but has each structure converged again in HSE06. At each charge DFT relaxed starting structures about the site, and for a full shell that stayed there a learned potential proposed more. The lowest form at the site was taken, which needn't be the lowest in the cell. Where hops were searched, it then settled, step by step, into any lower minimum that it reaches with its electrons kept, either over less than 0.2 eV or, if that minimum is no hop away, by a way no higher than its lowest hop. Values are for the settled form unless they say otherwise. H was searched throughout one sphere, of radius 3.5 Å about an O, so its forms lie at different places. At +1 it's a hydroxyl. At −1 it was searched as H⁻ on metal, and separately as a hydroxyl beside two electrons that metals trap within 4.2 Å of the H, and a level takes the lower of those in each method unless it says otherwise. That second search mostly began by drawing two metals together as the O between them made way. It had no learned potential, hops or settling, so how fast its form arises is unknown, and charge 0 wasn't started from it. A formation energy has the Fermi level at the conduction edge, counts O from ½O₂ and H from ½H₂ at rest, and has Kumagai and Oba's correction for a charge's images. A level (q/q′) is the Fermi level at which those charges tie. Levels are counted from the same method's conduction edge in the perfect cell, with its atoms at rest, so a negative one is in the gap and a positive one in the band. A site that has no such form, as one that traps nothing, has no value. From each method's conduction edge, 29 levels lay on average 0.57 eV higher in r²SCAN than in the RPA with G₀W₀'s edge, and 0.40 higher in HSE06 (19 and 14% of G₀W₀'s gap). DD-PBE0's and HISS's differed from the RPA's by 2 and 5% of it (root mean squares), though their gaps are 17% wider. In a larger sample r²SCAN's offset from the RPA was about 60% greater in Ga₂O₃ than in In-rich films, and HSE06's 35% (from seven and eight levels), so both probably understate a fall in levels with Ga. Shallow forms may ionise in a larger cell, and are commonest in films with little Ga. We found no measured thermodynamic level or formation energy of this defect in an amorphous film, so those and their trends with composition are unchecked. r²SCAN and HSE06 make H a shallow donor in crystalline ZnO, In₂O₃ and β-Ga₂O₃, as H or muonium is observed to be, while DD-PBE0 and HISS put its (+1/−1) level 0.3 eV under β-Ga₂O₃'s conduction edge. In dense amorphous InGaZnO₄ each method makes the lowest H⁺ stabler than the lowest H⁻ up to the conduction edge, in all eight cells, and in HSE06 no neutral atom was stable at any of 58 sites, as measured carriers and muons imply. A hydroxyl beside two trapped electrons, which was searched after that check, is stabler than the cell's lowest H⁺ at the edge in one of them in DD-PBE0 and HISS, and in none in r²SCAN or HSE06. With no bar set, H⁻'s filled level there (at the 50 or so sites where it stood out from the valence band) was on average 27% shallower in HSE06 than a measured state that grows with H but may be OH's, and 3 to 6% deeper in HISS and DD-PBE0. Five of hydrogen's harmonic wavenumbers in crystalline ZnO and In₂O₃ were 5.3% from measured ones in r²SCAN (root mean square, with the stretches' anharmonicity taken out), which just misses our bar of 5%. HSE06's gap of amorphous InGaZnO₄ is 21% under measured ones, and DD-PBE0's and HISS's are 8 to 9% over."], "members": [{"member": "cell 1, site 129", "note": "Its own metals are Zn2.", "r²SCAN": 1.77, "HSE06": 1.69, "DD-PBE0": 1.37, "HISS": 1.29, "HSE06, relaxed": 1.67}, {"member": "cell 1, site 89", "note": "Its own metals are Zn3.", "r²SCAN": 1.22, "HSE06": 1.08, "DD-PBE0": 0.76, "HISS": 0.67, "HSE06, relaxed": 1.05}, {"member": "cell 1, site 91", "note": "Its own metals are Zn2.", "r²SCAN": 1.67, "HSE06": 1.6, "DD-PBE0": 1.29, "HISS": 1.33, "HSE06, relaxed": 1.57}, {"member": "cell 1, site 94", "note": "Its own metals are Zn2.", "r²SCAN": 1.64, "HSE06": 1.52, "DD-PBE0": 1.2, "HISS": 1.09, "HSE06, relaxed": 1.49}, {"member": "cell 2, site 113", "note": "Its own metals are InZn2.", "r²SCAN": 1.37, "HSE06": 1.27, "DD-PBE0": 0.95, "HISS": 0.92, "HSE06, relaxed": 1.24}, {"member": "cell 2, site 122", "note": "Its own metals are Zn2.", "r²SCAN": 1.74, "HSE06": 1.64, "DD-PBE0": 1.32, "HISS": 1.29, "HSE06, relaxed": 1.59}, {"member": "cell 2, site 130", "note": "Its own metals are InZn2.", "r²SCAN": 1.2, "HSE06": 1.04, "DD-PBE0": 0.72, "HISS": 0.56, "HSE06, relaxed": 1.01}, {"member": "cell 2, site 141", "note": "Its own metals are Zn2.", "r²SCAN": 1.47, "HSE06": 1.25, "DD-PBE0": 0.92, "HISS": 0.63, "HSE06, relaxed": 1.22}, {"member": "cell 3, site 102", "note": "Its own metals are Zn2.", "r²SCAN": 1.67, "HSE06": 1.55, "DD-PBE0": 1.23, "HISS": 1.28, "HSE06, relaxed": 1.52}, {"member": "cell 3, site 128", "note": "Its own metals are In2.", "r²SCAN": 1.52, "HSE06": 1.34, "DD-PBE0": 1.02, "HISS": 0.94, "HSE06, relaxed": 1.31}, {"member": "cell 3, site 134", "note": "Its own metals are Zn2.", "r²SCAN": 1.3, "HSE06": 1.1, "DD-PBE0": 0.78, "HISS": 0.64, "HSE06, relaxed": 1.06}, {"member": "cell 3, site 77", "note": "Its own metals are Zn2.", "r²SCAN": 1.18, "HSE06": 1.07, "DD-PBE0": 0.75, "HISS": 0.69, "HSE06, relaxed": 1.04}, {"member": "cell 4, site 100", "note": "Its own metals are Zn2.", "r²SCAN": 1.59, "HSE06": 1.46, "DD-PBE0": 1.14, "HISS": 0.99, "HSE06, relaxed": 1.43}, {"member": "cell 4, site 120", "note": "Its own metals are Zn2.", "r²SCAN": 1.49, "HSE06": 1.31, "DD-PBE0": 0.99, "HISS": 0.95, "HSE06, relaxed": 1.29}, {"member": "cell 4, site 144", "note": "Its own metals are InZn.", "r²SCAN": 1.58, "HSE06": 1.41, "DD-PBE0": 1.09, "HISS": 0.95, "HSE06, relaxed": 1.38}, {"member": "cell 4, site 77", "note": "Its own metals are Zn2.", "r²SCAN": 1.57, "HSE06": 1.44, "DD-PBE0": 1.12, "HISS": 1.1, "HSE06, relaxed": 1.41}, {"member": "cell 5, site 112", "note": "Its own metals are Zn3. Its defect led to a lower form of the cell.", "r²SCAN": 1.61, "HSE06": 1.45, "DD-PBE0": 1.13, "HISS": 0.98, "HSE06, relaxed": 1.42}, {"member": "cell 5, site 138", "note": "Its own metals are Zn2. Its trapped form is shallow in r²SCAN.", "r²SCAN": 1.81, "HSE06": 1.7, "DD-PBE0": 1.39, "HISS": 1.37, "HSE06, relaxed": 1.67}, {"member": "cell 5, site 72", "note": "Its own metals are Zn2.", "r²SCAN": 1.25, "HSE06": 1.27, "DD-PBE0": 0.95, "HISS": 0.96, "HSE06, relaxed": 1.23}, {"member": "cell 5, site 93", "note": "Its own metals are InZn.", "r²SCAN": 1.41, "HSE06": 1.3, "HISS": 0.84, "HSE06, relaxed": 1.24}, {"member": "cell 6, site 104", "note": "Its own metals are InZn2.", "r²SCAN": 1.4, "HSE06": 1.23, "DD-PBE0": 0.92, "HISS": 0.88, "HSE06, relaxed": 1.2}, {"member": "cell 6, site 133", "note": "Its own metals are In.", "r²SCAN": 1.37, "HSE06": 1.2, "DD-PBE0": 0.88, "HISS": 0.82, "HSE06, relaxed": 1.17}, {"member": "cell 6, site 146", "note": "Its own metals are Zn2.", "r²SCAN": 1.09, "HSE06": 0.96, "DD-PBE0": 0.64, "HISS": 0.61, "HSE06, relaxed": 0.93}, {"member": "cell 6, site 74", "note": "Its own metals are Zn.", "r²SCAN": 1.36, "HSE06": 1.29, "HISS": 0.88, "HSE06, relaxed": 1.26}, {"member": "cell 7, site 129", "note": "Its own metals are Zn3.", "r²SCAN": 1.97, "HSE06": 1.85, "DD-PBE0": 1.54, "HISS": 1.55, "HSE06, relaxed": 1.81}, {"member": "cell 7, site 131", "note": "Its own metals are InZn2.", "r²SCAN": 1.62, "HSE06": 1.43, "DD-PBE0": 1.11, "HISS": 0.99, "HSE06, relaxed": 1.4}, {"member": "cell 7, site 83", "note": "Its own metals are Zn2.", "r²SCAN": 1.43, "HSE06": 1.2, "DD-PBE0": 0.88, "HISS": 0.64}, {"member": "cell 7, site 93", "note": "Its own metals are InZn.", "r²SCAN": 1.4, "HSE06": 1.3, "DD-PBE0": 0.98, "HISS": 0.94, "HSE06, relaxed": 1.27}]}, {"quantity": "the energy at charge −1 of the hydroxyl beside trapped electrons, over H⁻'s, in eV", "methods_and_checks": ["Plane-wave PAW DFT, in periodic amorphous cells of about 72 metal atoms that a learned potential quenched and r²SCAN relaxed. r²SCAN found the structures, and the hybrids are single points there. DD-PBE0 has 1/ε∞ of exact exchange, and HISS is a double range-separated hybrid. \"HSE06, relaxed\" is no single point, but has each structure converged again in HSE06. At each charge DFT relaxed starting structures about the site, and for a full shell that stayed there a learned potential proposed more. The lowest form at the site was taken, which needn't be the lowest in the cell. Where hops were searched, it then settled, step by step, into any lower minimum that it reaches with its electrons kept, either over less than 0.2 eV or, if that minimum is no hop away, by a way no higher than its lowest hop. Values are for the settled form unless they say otherwise. H was searched throughout one sphere, of radius 3.5 Å about an O, so its forms lie at different places. At +1 it's a hydroxyl. At −1 it was searched as H⁻ on metal, and separately as a hydroxyl beside two electrons that metals trap within 4.2 Å of the H, and a level takes the lower of those in each method unless it says otherwise. That second search mostly began by drawing two metals together as the O between them made way. It had no learned potential, hops or settling, so how fast its form arises is unknown, and charge 0 wasn't started from it. A formation energy has the Fermi level at the conduction edge, counts O from ½O₂ and H from ½H₂ at rest, and has Kumagai and Oba's correction for a charge's images. A level (q/q′) is the Fermi level at which those charges tie. Levels are counted from the same method's conduction edge in the perfect cell, with its atoms at rest, so a negative one is in the gap and a positive one in the band. A site that has no such form, as one that traps nothing, has no value. From each method's conduction edge, 29 levels lay on average 0.57 eV higher in r²SCAN than in the RPA with G₀W₀'s edge, and 0.40 higher in HSE06 (19 and 14% of G₀W₀'s gap). DD-PBE0's and HISS's differed from the RPA's by 2 and 5% of it (root mean squares), though their gaps are 17% wider. In a larger sample r²SCAN's offset from the RPA was about 60% greater in Ga₂O₃ than in In-rich films, and HSE06's 35% (from seven and eight levels), so both probably understate a fall in levels with Ga. Shallow forms may ionise in a larger cell, and are commonest in films with little Ga. We found no measured thermodynamic level or formation energy of this defect in an amorphous film, so those and their trends with composition are unchecked. r²SCAN and HSE06 make H a shallow donor in crystalline ZnO, In₂O₃ and β-Ga₂O₃, as H or muonium is observed to be, while DD-PBE0 and HISS put its (+1/−1) level 0.3 eV under β-Ga₂O₃'s conduction edge. In dense amorphous InGaZnO₄ each method makes the lowest H⁺ stabler than the lowest H⁻ up to the conduction edge, in all eight cells, and in HSE06 no neutral atom was stable at any of 58 sites, as measured carriers and muons imply. A hydroxyl beside two trapped electrons, which was searched after that check, is stabler than the cell's lowest H⁺ at the edge in one of them in DD-PBE0 and HISS, and in none in r²SCAN or HSE06. With no bar set, H⁻'s filled level there (at the 50 or so sites where it stood out from the valence band) was on average 27% shallower in HSE06 than a measured state that grows with H but may be OH's, and 3 to 6% deeper in HISS and DD-PBE0. Five of hydrogen's harmonic wavenumbers in crystalline ZnO and In₂O₃ were 5.3% from measured ones in r²SCAN (root mean square, with the stretches' anharmonicity taken out), which just misses our bar of 5%. HSE06's gap of amorphous InGaZnO₄ is 21% under measured ones, and DD-PBE0's and HISS's are 8 to 9% over."], "members": [{"member": "cell 1, site 129", "note": "Its trapped form is shallow in r²SCAN.", "r²SCAN": 0.11, "HSE06": 0.19, "DD-PBE0": 0.19, "HISS": 0.42, "HSE06, relaxed": 0.18}, {"member": "cell 1, site 89", "note": "Its trapped form is shallow in r²SCAN.", "r²SCAN": -0.09, "HSE06": 0.03, "DD-PBE0": 0.05, "HISS": 0.29, "HSE06, relaxed": 0.0}, {"member": "cell 1, site 91", "note": "Its trapped form is shallow in r²SCAN.", "r²SCAN": -1.54, "HSE06": -1.68, "DD-PBE0": -1.66, "HISS": -1.66, "HSE06, relaxed": -1.68}, {"member": "cell 1, site 94", "r²SCAN": -0.13, "HSE06": -0.13, "DD-PBE0": -0.13, "HISS": 0.1, "HSE06, relaxed": -0.13}, {"member": "cell 2, site 113", "note": "Its trapped form is shallow in r²SCAN.", "r²SCAN": 0.17, "HSE06": 0.1, "DD-PBE0": 0.11, "HISS": 0.23, "HSE06, relaxed": 0.09}, {"member": "cell 2, site 122", "note": "Its trapped form is shallow in r²SCAN.", "r²SCAN": 0.19, "HSE06": 0.1, "DD-PBE0": 0.12, "HISS": 0.14, "HSE06, relaxed": 0.1}, {"member": "cell 2, site 130", "note": "Its trapped form is shallow in r²SCAN.", "r²SCAN": -0.44, "HSE06": -0.54, "HISS": -0.47, "HSE06, relaxed": -0.54}, {"member": "cell 2, site 141", "note": "Its trapped form is shallow in r²SCAN.", "r²SCAN": -0.52, "HSE06": -0.45, "DD-PBE0": -0.41, "HISS": -0.03, "HSE06, relaxed": -0.48}, {"member": "cell 3, site 102", "note": "Its trapped form is shallow in r²SCAN.", "r²SCAN": -0.23, "HSE06": -0.1, "DD-PBE0": -0.03, "HISS": 0.28, "HSE06, relaxed": -0.14}, {"member": "cell 3, site 128", "note": "Its trapped form is shallow in r²SCAN.", "r²SCAN": 0.33, "HSE06": 0.31, "DD-PBE0": 0.31, "HSE06, relaxed": 0.31}, {"member": "cell 3, site 134", "note": "Its trapped form is shallow in r²SCAN.", "r²SCAN": -0.2, "HSE06": -0.29, "DD-PBE0": -0.29, "HISS": -0.25, "HSE06, relaxed": -0.29}, {"member": "cell 3, site 77", "note": "Its trapped form is shallow in r²SCAN.", "r²SCAN": 0.45, "HSE06": 0.31, "DD-PBE0": 0.33, "HISS": 0.49, "HSE06, relaxed": 0.28}, {"member": "cell 4, site 100", "note": "Its trapped form is shallow in r²SCAN.", "r²SCAN": -0.21, "HSE06": -0.34, "DD-PBE0": -0.31, "HISS": -0.2, "HSE06, relaxed": -0.4}, {"member": "cell 4, site 120", "note": "Its trapped form is shallow in r²SCAN.", "r²SCAN": -0.11, "HSE06": -0.02, "DD-PBE0": 0.0, "HISS": 0.17, "HSE06, relaxed": -0.03}, {"member": "cell 4, site 144", "note": "Its trapped form is shallow in r²SCAN.", "r²SCAN": -0.2, "HSE06": -0.28, "DD-PBE0": -0.26, "HISS": -0.15, "HSE06, relaxed": -0.35}, {"member": "cell 4, site 77", "note": "Its trapped form is shallow in r²SCAN.", "r²SCAN": 0.66, "HSE06": 0.62, "DD-PBE0": 0.64, "HISS": 0.81, "HSE06, relaxed": 0.61}, {"member": "cell 5, site 112", "note": "Its defect led to a lower form of the cell. Its trapped form is shallow in r²SCAN.", "r²SCAN": -0.92, "HSE06": -0.93, "DD-PBE0": -0.92, "HISS": -0.69, "HSE06, relaxed": -0.92}, {"member": "cell 5, site 138", "note": "Its trapped form is shallow in r²SCAN.", "r²SCAN": -0.48, "HSE06": -0.51, "DD-PBE0": -0.5, "HISS": -0.33, "HSE06, relaxed": -0.52}, {"member": "cell 5, site 72", "note": "Its trapped form is shallow in r²SCAN.", "r²SCAN": 0.01, "HSE06": -0.22, "DD-PBE0": -0.21, "HISS": -0.22, "HSE06, relaxed": -0.21}, {"member": "cell 5, site 93", "r²SCAN": -0.24, "HSE06": -0.21, "DD-PBE0": -0.2, "HISS": 0.0, "HSE06, relaxed": -0.17}, {"member": "cell 6, site 104", "note": "Its trapped form is shallow in r²SCAN.", "r²SCAN": -0.06, "HSE06": -0.1, "DD-PBE0": -0.06, "HISS": 0.13, "HSE06, relaxed": -0.15}, {"member": "cell 6, site 133", "note": "Its trapped form is shallow in r²SCAN.", "r²SCAN": -0.33, "HSE06": -0.26, "DD-PBE0": -0.26, "HISS": -0.09, "HSE06, relaxed": -0.26}, {"member": "cell 6, site 146", "note": "Its trapped form is shallow in r²SCAN.", "r²SCAN": 0.26, "HSE06": 0.3, "DD-PBE0": 0.33, "HISS": 0.6, "HSE06, relaxed": 0.29}, {"member": "cell 6, site 74", "note": "Its trapped form is shallow in r²SCAN.", "r²SCAN": -0.1, "HSE06": -0.12, "DD-PBE0": -0.08, "HISS": 0.28, "HSE06, relaxed": -0.14}, {"member": "cell 7, site 129", "note": "Its trapped form is shallow in r²SCAN.", "r²SCAN": -0.13, "HSE06": -0.1, "DD-PBE0": -0.1, "HISS": 0.02, "HSE06, relaxed": -0.11}, {"member": "cell 7, site 131", "note": "Its trapped form is shallow in r²SCAN.", "r²SCAN": -0.3, "HSE06": -0.2, "DD-PBE0": -0.15, "HISS": 0.2, "HSE06, relaxed": -0.26}, {"member": "cell 7, site 83", "note": "Its trapped form is shallow in r²SCAN.", "r²SCAN": -0.1, "HSE06": -0.14, "DD-PBE0": -0.12, "HISS": 0.19}, {"member": "cell 7, site 93", "note": "Its trapped form is shallow in r²SCAN.", "r²SCAN": 0.24, "HSE06": 0.17, "DD-PBE0": 0.21, "HISS": 0.43, "HSE06, relaxed": 0.14}]}, {"quantity": "the barrier of the lowest hop found at charge +1 (the proton moves to another O), in eV", "methods_and_checks": ["Plane-wave PAW DFT, in periodic amorphous cells of about 72 metal atoms that a learned potential quenched and r²SCAN relaxed. r²SCAN found the structures, and the hybrids are single points there. DD-PBE0 has 1/ε∞ of exact exchange, and HISS is a double range-separated hybrid. \"HSE06, relaxed\" is no single point, but has each structure converged again in HSE06. At each charge DFT relaxed starting structures about the site, and for a full shell that stayed there a learned potential proposed more. The lowest form at the site was taken, which needn't be the lowest in the cell. Where hops were searched, it then settled, step by step, into any lower minimum that it reaches with its electrons kept, either over less than 0.2 eV or, if that minimum is no hop away, by a way no higher than its lowest hop. Values are for the settled form unless they say otherwise. H was searched throughout one sphere, of radius 3.5 Å about an O, so its forms lie at different places. At +1 it's a hydroxyl. At −1 it was searched as H⁻ on metal, and separately as a hydroxyl beside two electrons that metals trap within 4.2 Å of the H, and a level takes the lower of those in each method unless it says otherwise. That second search mostly began by drawing two metals together as the O between them made way. It had no learned potential, hops or settling, so how fast its form arises is unknown, and charge 0 wasn't started from it. A hop moves an O or H by over 1.5 Å to another site, or changes what an H is bonded to. It keeps any trapped electrons at every minimum and saddle on its way, and in r²SCAN has a barrier back of at least 0.15 eV. Its barrier is r²SCAN's highest saddle over the start, with no zero-point energy or correction for images. Where it has several, those within 0.1 eV of that one were tested too, and some lower ones, as where its prefactor is large. Its rate adds the waiting time over any of them that lengthens the wait by a quarter or more in some method. An untested one may still be the slowest. A rate is along that one way, and counts no time in any minimum but the start. A hop's end may fall further. A single hop may be undone, so these aren't the activation energies of diffusion. A hop is a site's lowest of its sort in r²SCAN, even where the defect would sooner ionise. A site has no value where none of that sort was converged, and may have none where its search suggests a lower one, so those that have one needn't be typical. Nor has it one in a method in which the hop is shallow, with a filled level at its start or a counted saddle over the conduction edge or within 0.3 eV of it. Against the RPA at the same structures, 36 barriers of defects with H were on average 12% lower in r²SCAN, and 7 to 8% in HSE06 and DD-PBE0, while HISS's scattered by 12%. For 24 of bare vacancies, the root mean square difference was 5% in HSE06 and DD-PBE0, 10% in r²SCAN and 14% in HISS. Converged again in cells eight times as large, in r²SCAN at the lower cutoff, 61 barriers moved by 0.10 eV (root mean square; 12% of their mean), and most where the defect rearranges the film widely. Nine more had saddles whose filled level lay over r²SCAN's conduction edge or within 0.3 eV of it, and at least four of those ionised. Even with their electrons kept at the defect, the nine fell by 25% on average (17% in HSE06 at those structures), and two by over 75%. We found no measurement of single hops in a film, or of H⁻'s, so only H⁺'s long-range diffusion was tested. For H⁺ in crystalline In₂O₃, HSE06's diffusivity at 450 °C was 6 times the measured one, within our bar of 30 times, but its activation energy was 44% (0.21 eV) too high, which misses our bar of 25%. In amorphous InGaZnO₄, HSE06's diffusivity (a geometric mean of eight cells) was off from four measured ones by a factor of 12 (from the logarithms' root mean square), within the bar of 30, being about 12 times too low at 100 °C and 19 times too high at 400. Its activation energy was 54% (0.44 eV) over the slope through those four, which misses the bar of 25%, and the other methods' were 46 to 68% over. The search was widened after the first comparison, in which HSE06 had a factor of 14 and 61%. The four are from one study, by way of a later paper's figure, of films rich in H whose ratio we took to be 1:1:1, and don't lie on one line: deuterium's slope up to 200 °C is 0.89 eV, and H's from 300 °C is 1.29. In crystalline ZnO, where we set no bar as measured slopes disagree, HSE06's diffusivity at 300 °C was about 85 times two measured ones, which traps may lower. Models of films' anneals and transistors' drift that were built on like calculations have missed their tests against measurements."], "members": [{"member": "cell 1, site 129", "note": "Its own metals are Zn3.", "r²SCAN": 0.49, "HSE06": 0.51, "DD-PBE0": 0.51, "HISS": 0.57, "HSE06, relaxed": 0.5}, {"member": "cell 1, site 89", "note": "Its own metals are Zn3.", "r²SCAN": 0.73, "HSE06": 0.74, "DD-PBE0": 0.74, "HISS": 0.77, "HSE06, relaxed": 0.75}, {"member": "cell 1, site 91", "note": "Its own metals are InZn.", "r²SCAN": 0.56, "HSE06": 0.52, "HISS": 0.5, "HSE06, relaxed": 0.52}, {"member": "cell 1, site 94", "note": "Its own metals are In2Zn.", "r²SCAN": 0.8, "HSE06": 0.8, "DD-PBE0": 0.81, "HISS": 0.9, "HSE06, relaxed": 0.76}, {"member": "cell 2, site 113", "note": "Its own metals are InZn2.", "r²SCAN": 0.45, "HSE06": 0.47, "DD-PBE0": 0.47, "HISS": 0.45, "HSE06, relaxed": 0.48}, {"member": "cell 2, site 122", "note": "Its own metals are Zn3.", "r²SCAN": 0.22, "HSE06": 0.25, "DD-PBE0": 0.25, "HISS": 0.26, "HSE06, relaxed": 0.25}, {"member": "cell 2, site 141", "note": "Its own metals are Zn3.", "r²SCAN": 0.37, "HSE06": 0.39, "DD-PBE0": 0.39, "HISS": 0.38, "HSE06, relaxed": 0.39}, {"member": "cell 3, site 102", "note": "Its own metals are Zn3.", "r²SCAN": 0.64, "HSE06": 0.67, "DD-PBE0": 0.67, "HISS": 0.65, "HSE06, relaxed": 0.68}, {"member": "cell 3, site 128", "note": "Its own metals are Zn3.", "r²SCAN": 0.51, "HSE06": 0.56, "DD-PBE0": 0.56, "HISS": 0.72, "HSE06, relaxed": 0.56}, {"member": "cell 3, site 134", "note": "Its own metals are Zn3.", "r²SCAN": 0.64, "HSE06": 0.67, "DD-PBE0": 0.67, "HISS": 0.64, "HSE06, relaxed": 0.68}, {"member": "cell 3, site 77", "note": "Its own metals are In2Zn.", "HSE06": 0.52, "DD-PBE0": 0.52, "HISS": 0.45, "HSE06, relaxed": 0.52}, {"member": "cell 4, site 100", "note": "Its own metals are InZn2.", "r²SCAN": 0.58, "HSE06": 0.58, "HISS": 0.6, "HSE06, relaxed": 0.58}, {"member": "cell 4, site 120", "note": "Its own metals are Zn3.", "r²SCAN": 0.92, "HSE06": 0.96, "HISS": 1.0, "HSE06, relaxed": 0.96}, {"member": "cell 4, site 144", "note": "Its own metals are Zn3.", "HSE06": 0.65, "DD-PBE0": 0.65, "HISS": 0.73, "HSE06, relaxed": 0.65}, {"member": "cell 4, site 77", "note": "Its own metals are Zn3.", "r²SCAN": 0.58, "HSE06": 0.63, "DD-PBE0": 0.63, "HISS": 0.73, "HSE06, relaxed": 0.63}, {"member": "cell 5, site 112", "note": "Its own metals are In2Zn. Its defect led to a lower form of the cell.", "r²SCAN": 0.27, "HSE06": 0.3, "DD-PBE0": 0.31, "HISS": 0.38, "HSE06, relaxed": 0.3}, {"member": "cell 5, site 138", "note": "Its own metals are In2Zn.", "HSE06": 0.54, "DD-PBE0": 0.54, "HISS": 0.49, "HSE06, relaxed": 0.54}, {"member": "cell 5, site 72", "note": "Its own metals are In2Zn.", "r²SCAN": 0.43, "HSE06": 0.46, "DD-PBE0": 0.47, "HISS": 0.56, "HSE06, relaxed": 0.47}, {"member": "cell 5, site 93", "note": "Its own metals are In2Zn.", "r²SCAN": 0.41, "HSE06": 0.52, "HISS": 0.66, "HSE06, relaxed": 0.51}, {"member": "cell 6, site 104", "note": "Its own metals are InZn.", "r²SCAN": 0.82, "HSE06": 0.9, "DD-PBE0": 0.91, "HISS": 1.03, "HSE06, relaxed": 0.89}, {"member": "cell 6, site 133", "note": "Its own metals are InZn2.", "r²SCAN": 0.52, "HSE06": 0.57, "DD-PBE0": 0.56, "HISS": 0.54, "HSE06, relaxed": 0.56}, {"member": "cell 6, site 146", "note": "Its own metals are InZn2.", "r²SCAN": 0.42, "HSE06": 0.4, "DD-PBE0": 0.4, "HISS": 0.4, "HSE06, relaxed": 0.39}, {"member": "cell 6, site 74", "note": "Its own metals are InZn2.", "r²SCAN": 0.67, "HSE06": 0.68, "DD-PBE0": 0.68, "HISS": 0.7, "HSE06, relaxed": 0.68}, {"member": "cell 7, site 129", "note": "Its own metals are Zn3.", "r²SCAN": 0.62, "HSE06": 0.61, "DD-PBE0": 0.61, "HISS": 0.57, "HSE06, relaxed": 0.61}, {"member": "cell 7, site 83", "note": "Its own metals are InZn2.", "r²SCAN": 0.41, "HSE06": 0.37, "DD-PBE0": 0.38, "HISS": 0.37, "HSE06, relaxed": 0.37}, {"member": "cell 7, site 93", "note": "Its own metals are InZn2.", "HSE06": 0.88, "DD-PBE0": 0.89, "HISS": 0.98, "HSE06, relaxed": 0.88}]}, {"quantity": "the barrier of the lowest hop found at charge −1 (H moves among the metals), in eV", "methods_and_checks": ["Plane-wave PAW DFT, in periodic amorphous cells of about 72 metal atoms that a learned potential quenched and r²SCAN relaxed. r²SCAN found the structures, and the hybrids are single points there. DD-PBE0 has 1/ε∞ of exact exchange, and HISS is a double range-separated hybrid. \"HSE06, relaxed\" is no single point, but has each structure converged again in HSE06. At each charge DFT relaxed starting structures about the site, and for a full shell that stayed there a learned potential proposed more. The lowest form at the site was taken, which needn't be the lowest in the cell. Where hops were searched, it then settled, step by step, into any lower minimum that it reaches with its electrons kept, either over less than 0.2 eV or, if that minimum is no hop away, by a way no higher than its lowest hop. Values are for the settled form unless they say otherwise. H was searched throughout one sphere, of radius 3.5 Å about an O, so its forms lie at different places. At +1 it's a hydroxyl. At −1 it was searched as H⁻ on metal, and separately as a hydroxyl beside two electrons that metals trap within 4.2 Å of the H, and a level takes the lower of those in each method unless it says otherwise. That second search mostly began by drawing two metals together as the O between them made way. It had no learned potential, hops or settling, so how fast its form arises is unknown, and charge 0 wasn't started from it. A hop moves an O or H by over 1.5 Å to another site, or changes what an H is bonded to. It keeps any trapped electrons at every minimum and saddle on its way, and in r²SCAN has a barrier back of at least 0.15 eV. Its barrier is r²SCAN's highest saddle over the start, with no zero-point energy or correction for images. Where it has several, those within 0.1 eV of that one were tested too, and some lower ones, as where its prefactor is large. Its rate adds the waiting time over any of them that lengthens the wait by a quarter or more in some method. An untested one may still be the slowest. A rate is along that one way, and counts no time in any minimum but the start. A hop's end may fall further. A single hop may be undone, so these aren't the activation energies of diffusion. A hop is a site's lowest of its sort in r²SCAN, even where the defect would sooner ionise. A site has no value where none of that sort was converged, and may have none where its search suggests a lower one, so those that have one needn't be typical. Nor has it one in a method in which the hop is shallow, with a filled level at its start or a counted saddle over the conduction edge or within 0.3 eV of it. Against the RPA at the same structures, 36 barriers of defects with H were on average 12% lower in r²SCAN, and 7 to 8% in HSE06 and DD-PBE0, while HISS's scattered by 12%. For 24 of bare vacancies, the root mean square difference was 5% in HSE06 and DD-PBE0, 10% in r²SCAN and 14% in HISS. Converged again in cells eight times as large, in r²SCAN at the lower cutoff, 61 barriers moved by 0.10 eV (root mean square; 12% of their mean), and most where the defect rearranges the film widely. Nine more had saddles whose filled level lay over r²SCAN's conduction edge or within 0.3 eV of it, and at least four of those ionised. Even with their electrons kept at the defect, the nine fell by 25% on average (17% in HSE06 at those structures), and two by over 75%. We found no measurement of single hops in a film, or of H⁻'s, so only H⁺'s long-range diffusion was tested. For H⁺ in crystalline In₂O₃, HSE06's diffusivity at 450 °C was 6 times the measured one, within our bar of 30 times, but its activation energy was 44% (0.21 eV) too high, which misses our bar of 25%. In amorphous InGaZnO₄, HSE06's diffusivity (a geometric mean of eight cells) was off from four measured ones by a factor of 12 (from the logarithms' root mean square), within the bar of 30, being about 12 times too low at 100 °C and 19 times too high at 400. Its activation energy was 54% (0.44 eV) over the slope through those four, which misses the bar of 25%, and the other methods' were 46 to 68% over. The search was widened after the first comparison, in which HSE06 had a factor of 14 and 61%. The four are from one study, by way of a later paper's figure, of films rich in H whose ratio we took to be 1:1:1, and don't lie on one line: deuterium's slope up to 200 °C is 0.89 eV, and H's from 300 °C is 1.29. In crystalline ZnO, where we set no bar as measured slopes disagree, HSE06's diffusivity at 300 °C was about 85 times two measured ones, which traps may lower. Models of films' anneals and transistors' drift that were built on like calculations have missed their tests against measurements."], "members": [{"member": "cell 1, site 129", "note": "Its own metals are Zn2.", "r²SCAN": 0.52, "HSE06": 0.51, "DD-PBE0": 0.52, "HSE06, relaxed": 0.51}, {"member": "cell 1, site 89", "note": "Its own metals are Zn3.", "r²SCAN": 0.29, "HSE06": 0.36, "DD-PBE0": 0.36, "HISS": 0.37, "HSE06, relaxed": 0.36}, {"member": "cell 1, site 91", "note": "Its own metals are Zn2.", "r²SCAN": 0.3, "HSE06": 0.25, "DD-PBE0": 0.25, "HISS": 0.22, "HSE06, relaxed": 0.26}, {"member": "cell 1, site 94", "note": "Its own metals are Zn2.", "HSE06": 0.76, "DD-PBE0": 0.76, "HISS": 0.88, "HSE06, relaxed": 0.75}, {"member": "cell 2, site 113", "note": "Its own metals are InZn2.", "r²SCAN": 0.64, "HSE06": 0.69, "DD-PBE0": 0.68, "HSE06, relaxed": 0.68}, {"member": "cell 2, site 122", "note": "Its own metals are Zn2.", "r²SCAN": 0.61, "HSE06": 0.64, "DD-PBE0": 0.64, "HISS": 0.67, "HSE06, relaxed": 0.65}, {"member": "cell 2, site 130", "note": "Its own metals are InZn2. In r²SCAN it would probably ionise first.", "r²SCAN": 1.17, "HSE06": 1.22, "DD-PBE0": 1.23, "HISS": 1.39, "HSE06, relaxed": 1.22}, {"member": "cell 2, site 141", "note": "Its own metals are Zn2.", "HSE06": 1.01, "DD-PBE0": 1.02, "HISS": 1.3, "HSE06, relaxed": 1.0}, {"member": "cell 3, site 102", "note": "Its own metals are Zn2.", "HISS": 0.39, "HSE06, relaxed": 0.5}, {"member": "cell 3, site 128", "note": "Its own metals are In2.", "r²SCAN": 0.29, "HSE06": 0.3, "DD-PBE0": 0.3, "HISS": 0.33, "HSE06, relaxed": 0.31}, {"member": "cell 3, site 134", "note": "Its own metals are Zn2.", "r²SCAN": 0.51, "HSE06": 0.56, "DD-PBE0": 0.56, "HISS": 0.49, "HSE06, relaxed": 0.57}, {"member": "cell 3, site 77", "note": "Its own metals are Zn2.", "r²SCAN": 0.95, "HSE06": 1.04, "DD-PBE0": 1.04, "HISS": 1.26, "HSE06, relaxed": 1.04}, {"member": "cell 4, site 100", "note": "Its own metals are Zn2.", "r²SCAN": 0.47, "HSE06": 0.48, "DD-PBE0": 0.49, "HSE06, relaxed": 0.49}, {"member": "cell 4, site 120", "note": "Its own metals are Zn2.", "r²SCAN": 0.71, "HSE06": 0.8, "DD-PBE0": 0.81, "HISS": 0.93, "HSE06, relaxed": 0.8}, {"member": "cell 4, site 144", "note": "Its own metals are InZn. In r²SCAN it would probably ionise first.", "HSE06": 0.77, "DD-PBE0": 0.77, "HISS": 0.93, "HSE06, relaxed": 0.76}, {"member": "cell 4, site 77", "note": "Its own metals are Zn2.", "r²SCAN": 0.82, "HSE06": 0.81, "DD-PBE0": 0.81, "HISS": 0.85, "HSE06, relaxed": 0.81}, {"member": "cell 5, site 112", "note": "Its own metals are Zn3. Its defect led to a lower form of the cell.", "r²SCAN": 0.5, "HSE06": 0.6, "DD-PBE0": 0.61, "HISS": 0.87, "HSE06, relaxed": 0.62}, {"member": "cell 5, site 138", "note": "Its own metals are Zn2.", "HSE06": 0.42, "DD-PBE0": 0.41, "HISS": 0.34, "HSE06, relaxed": 0.41}, {"member": "cell 5, site 72", "note": "Its own metals are Zn2.", "r²SCAN": 0.71, "DD-PBE0": 0.6, "HISS": 0.66, "HSE06, relaxed": 0.6}, {"member": "cell 5, site 93", "note": "Its own metals are InZn. In r²SCAN it would probably ionise first.", "r²SCAN": 0.72, "HSE06": 0.69, "DD-PBE0": 0.7, "HISS": 0.68, "HSE06, relaxed": 0.73}, {"member": "cell 6, site 104", "note": "Its own metals are InZn2.", "HSE06": 1.81, "DD-PBE0": 1.82, "HISS": 2.01, "HSE06, relaxed": 1.8}, {"member": "cell 6, site 133", "note": "Its own metals are In.", "r²SCAN": 0.28, "HSE06": 0.34, "DD-PBE0": 0.34, "HISS": 0.3, "HSE06, relaxed": 0.34}, {"member": "cell 6, site 146", "note": "Its own metals are Zn2.", "r²SCAN": 0.3, "HSE06": 0.32, "DD-PBE0": 0.32, "HISS": 0.3, "HSE06, relaxed": 0.33}, {"member": "cell 6, site 74", "note": "Its own metals are Zn.", "r²SCAN": 0.26, "HSE06": 0.23, "DD-PBE0": 0.23, "HISS": 0.21, "HSE06, relaxed": 0.22}, {"member": "cell 7, site 129", "note": "Its own metals are Zn3.", "HSE06": 0.52, "DD-PBE0": 0.52, "HISS": 0.42, "HSE06, relaxed": 0.52}, {"member": "cell 7, site 131", "note": "Its own metals are InZn2.", "r²SCAN": 0.37, "HSE06": 0.44, "DD-PBE0": 0.44, "HISS": 0.56, "HSE06, relaxed": 0.43}, {"member": "cell 7, site 83", "note": "Its own metals are Zn2.", "HSE06": 0.66, "DD-PBE0": 0.67, "HISS": 0.72}, {"member": "cell 7, site 93", "note": "Its own metals are InZn.", "r²SCAN": 1.1, "HSE06": 1.02, "DD-PBE0": 1.02, "HISS": 1.0, "HSE06, relaxed": 1.02}]}, {"quantity": "the barrier of the lowest hop found at charge −1 (from H on metal to a hydroxyl), in eV", "methods_and_checks": ["Plane-wave PAW DFT, in periodic amorphous cells of about 72 metal atoms that a learned potential quenched and r²SCAN relaxed. r²SCAN found the structures, and the hybrids are single points there. DD-PBE0 has 1/ε∞ of exact exchange, and HISS is a double range-separated hybrid. \"HSE06, relaxed\" is no single point, but has each structure converged again in HSE06. At each charge DFT relaxed starting structures about the site, and for a full shell that stayed there a learned potential proposed more. The lowest form at the site was taken, which needn't be the lowest in the cell. Where hops were searched, it then settled, step by step, into any lower minimum that it reaches with its electrons kept, either over less than 0.2 eV or, if that minimum is no hop away, by a way no higher than its lowest hop. Values are for the settled form unless they say otherwise. H was searched throughout one sphere, of radius 3.5 Å about an O, so its forms lie at different places. At +1 it's a hydroxyl. At −1 it was searched as H⁻ on metal, and separately as a hydroxyl beside two electrons that metals trap within 4.2 Å of the H, and a level takes the lower of those in each method unless it says otherwise. That second search mostly began by drawing two metals together as the O between them made way. It had no learned potential, hops or settling, so how fast its form arises is unknown, and charge 0 wasn't started from it. A hop moves an O or H by over 1.5 Å to another site, or changes what an H is bonded to. It keeps any trapped electrons at every minimum and saddle on its way, and in r²SCAN has a barrier back of at least 0.15 eV. Its barrier is r²SCAN's highest saddle over the start, with no zero-point energy or correction for images. Where it has several, those within 0.1 eV of that one were tested too, and some lower ones, as where its prefactor is large. Its rate adds the waiting time over any of them that lengthens the wait by a quarter or more in some method. An untested one may still be the slowest. A rate is along that one way, and counts no time in any minimum but the start. A hop's end may fall further. A single hop may be undone, so these aren't the activation energies of diffusion. A hop is a site's lowest of its sort in r²SCAN, even where the defect would sooner ionise. A site has no value where none of that sort was converged, and may have none where its search suggests a lower one, so those that have one needn't be typical. Nor has it one in a method in which the hop is shallow, with a filled level at its start or a counted saddle over the conduction edge or within 0.3 eV of it. Against the RPA at the same structures, 36 barriers of defects with H were on average 12% lower in r²SCAN, and 7 to 8% in HSE06 and DD-PBE0, while HISS's scattered by 12%. For 24 of bare vacancies, the root mean square difference was 5% in HSE06 and DD-PBE0, 10% in r²SCAN and 14% in HISS. Converged again in cells eight times as large, in r²SCAN at the lower cutoff, 61 barriers moved by 0.10 eV (root mean square; 12% of their mean), and most where the defect rearranges the film widely. Nine more had saddles whose filled level lay over r²SCAN's conduction edge or within 0.3 eV of it, and at least four of those ionised. Even with their electrons kept at the defect, the nine fell by 25% on average (17% in HSE06 at those structures), and two by over 75%. We found no measurement of single hops in a film, or of H⁻'s, so only H⁺'s long-range diffusion was tested. For H⁺ in crystalline In₂O₃, HSE06's diffusivity at 450 °C was 6 times the measured one, within our bar of 30 times, but its activation energy was 44% (0.21 eV) too high, which misses our bar of 25%. In amorphous InGaZnO₄, HSE06's diffusivity (a geometric mean of eight cells) was off from four measured ones by a factor of 12 (from the logarithms' root mean square), within the bar of 30, being about 12 times too low at 100 °C and 19 times too high at 400. Its activation energy was 54% (0.44 eV) over the slope through those four, which misses the bar of 25%, and the other methods' were 46 to 68% over. The search was widened after the first comparison, in which HSE06 had a factor of 14 and 61%. The four are from one study, by way of a later paper's figure, of films rich in H whose ratio we took to be 1:1:1, and don't lie on one line: deuterium's slope up to 200 °C is 0.89 eV, and H's from 300 °C is 1.29. In crystalline ZnO, where we set no bar as measured slopes disagree, HSE06's diffusivity at 300 °C was about 85 times two measured ones, which traps may lower. Models of films' anneals and transistors' drift that were built on like calculations have missed their tests against measurements."], "members": [{"member": "cell 1, site 89", "note": "Its own metals are Zn3.", "HSE06": 0.62, "DD-PBE0": 0.62, "HISS": 0.79, "HSE06, relaxed": 0.61}, {"member": "cell 1, site 91", "note": "Its own metals are Zn2.", "HSE06": 0.99, "DD-PBE0": 1.0, "HISS": 1.17, "HSE06, relaxed": 0.99}, {"member": "cell 2, site 130", "note": "Its own metals are InZn2. In r²SCAN it would probably ionise first.", "HSE06": 1.01, "DD-PBE0": 1.03, "HISS": 1.25, "HSE06, relaxed": 1.02}, {"member": "cell 3, site 77", "note": "Its own metals are Zn2.", "HSE06": 1.46, "DD-PBE0": 1.47, "HISS": 1.68, "HSE06, relaxed": 1.46}, {"member": "cell 5, site 72", "note": "Its own metals are Zn2.", "HSE06": 1.57, "DD-PBE0": 1.58, "HISS": 1.84, "HSE06, relaxed": 1.56}, {"member": "cell 5, site 93", "note": "Its own metals are InZn. In r²SCAN it would probably ionise first.", "HSE06": 1.1, "DD-PBE0": 1.11, "HISS": 1.3, "HSE06, relaxed": 1.11}, {"member": "cell 6, site 104", "note": "Its own metals are InZn2.", "HSE06": 0.57, "DD-PBE0": 0.58, "HISS": 0.7, "HSE06, relaxed": 0.57}, {"member": "cell 7, site 83", "note": "Its own metals are Zn2.", "DD-PBE0": 1.38, "HISS": 1.75}], "agreement": {"margin": 0.05, "all methods": {"on_each_member's_sign": {"agree": 8, "disagree": 0}, "on_each_pair's_order": {"agree": 24, "disagree": 1, "too_close_to_tell": 3}}, "HISS against DD-PBE0": {"on_each_member's_sign": {"agree": 8, "disagree": 0}, "on_each_pair's_order": {"agree": 24, "disagree": 1, "too_close_to_tell": 3}, "mean_difference": 0.214, "mean_absolute_difference_as_percent_of_the_mean_size": 19.5, "mean_absolute_difference_in_changes_between_members_as_percent_of_their_mean_size": 19.0}, "HSE06 against DD-PBE0": {"on_each_member's_sign": {"agree": 7, "disagree": 0}, "on_each_pair's_order": {"agree": 19, "disagree": 0, "too_close_to_tell": 2}, "mean_difference": -0.01, "mean_absolute_difference_as_percent_of_the_mean_size": 0.9, "mean_absolute_difference_in_changes_between_members_as_percent_of_their_mean_size": 1.2}, "HSE06, relaxed against DD-PBE0": {"on_each_member's_sign": {"agree": 7, "disagree": 0}, "on_each_pair's_order": {"agree": 19, "disagree": 0, "too_close_to_tell": 2}, "mean_difference": -0.01, "mean_absolute_difference_as_percent_of_the_mean_size": 0.9, "mean_absolute_difference_in_changes_between_members_as_percent_of_their_mean_size": 1.2}}}]}